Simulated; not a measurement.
{"formula": "PdPtIn2", "space_group": "Fm-3m", "property": "relaxed structure and formation energy", "method": {"name": "r²SCAN", "program": "our DFT code", "known_error": "On alloys and other crystals with few anions or none in our tests, it missed measured formation enthalpies by 0.05 eV per atom and volumes by 1.5% on average. Its competing phases and elements may have used any of our builds. Put on one zero, their energies agreed within 0.13 meV per atom in nine of ten, but about one magnetic run in fifty ended in another state."}, "notes": ["A learned potential took the relaxation's first steps, and DFT finished it. No distortion of lower symmetry was looked for, except any that an order of spins or orbitals brings, so the crystal may be unstable against one.", "The values with spin–orbit coupling rest on a further run, with no atom moved. All the others leave it out. In our tests on six compounds, our DFT code and VASP differed by 0.01 eV per atom on average in the coupling's effect on the formation energy.", "The hull is built from a list of measured and predicted phases of these elements, in the same method. Most of those were relaxed by a learned potential and then loosely by DFT, which in a few left the potential's cell as it was.", "In our tests the cohesive energies of 22 transition metals missed by 0.4 eV per atom on average, and a compound carries its elements' errors in proportion.", "The states at the Fermi level are averaged over about 0.1 eV.", "The formation energy is relative to fcc Pd (ferromagnetic in r²SCAN, unlike the real metal; the moments lower that metal by about 10 meV per Pd atom), fcc Pt and tetragonal In.", "Our list of phases has no other structure of this formula, so none was compared."], "values": {"formation_energy_eV_per_atom": -0.546, "energy_above_hull_meV_per_atom": 60, "cohesive_energy_eV_per_atom": 4.19, "band_gap_eV": 0.0, "states_at_fermi_level_per_eV_per_atom": 0.31, "unenhanced_sommerfeld_coefficient_mJ_per_K2_per_mol_of_atoms": 0.73, "density_g_per_cm3": 12.56, "volume_Å3_per_atom": 17.55, "magnetic_order": "none", "formation_energy_with_spin_orbit_eV_per_atom": -0.523, "band_gap_with_spin_orbit_eV": 0.0, "states_at_fermi_level_with_spin_orbit_per_eV_per_atom": 0.31, "dimensions_of_bonding": 3, "is_polar": false, "nearest_neighbours_Å": {"Pd–In": 2.84, "Pt–In": 2.84}, "neighbours": {"Pd": "8 In at 2.84 Å and 6 Pt at 3.27 Å", "Pt": "8 In at 2.84 Å and 6 Pd at 3.27 Å", "In": "4 Pd at 2.84 Å, 4 Pt at 2.84 Å and 6 In at 3.27 Å"}, "lowest_mixture_of_other_formulas": [{"formula": "Pd13In9", "space_group": "P-3m1", "share_of_atoms": 0.423, "formation_energy_eV_per_atom": -0.588, "structure_is_by_analogy": true}, {"formula": "PtIn", "space_group": "P6_3/mmc", "share_of_atoms": 0.346, "formation_energy_eV_per_atom": -0.626, "structure_is_from": "OQMD"}, {"formula": "PtIn2", "space_group": "Fm-3m", "share_of_atoms": 0.231, "formation_energy_eV_per_atom": -0.608, "structure_is_from": "the Materials Project"}], "energy_above_that_mixture_meV_per_atom": 60}, "structure": {"cell": {"a": 6.549}, "sites": [["Pd", "4a", 0, 0, 0], ["Pt", "4b", 0.5, 0.5, 0.5], ["In", "8c", 0.25, 0.25, 0.25]], "relaxed_in": "r²SCAN", "before_relaxation": {"source": "a calculated one from the Alexandria database", "space_group": "Fm-3m", "cell": {"a": 6.611}, "sites": [["Pd", "4a", 0, 0, 0], ["Pt", "4b", 0.5, 0.5, 0.5], ["In", "8c", 0.25, 0.25, 0.25]]}}, "notes_on_the_results": {"notes": ["No lower state came from starting with parallel spins."]}, "run_times": {"relaxation_and_ground_state": ["The learned potential PET-MAD, first guess at the structure, which DFT may not use (4 atoms): 15 s on 4 vCPUs (AMD EPYC).", "Our DFT code, r²SCAN single point, 4 runs (4 atoms): from 3 s (432 k-points, spin-polarised, light settings) to 6 s (5×5×5 k-mesh, spin-polarised) on 4 vCPUs (AMD EPYC), summing to 18 s.", "Our DFT code, r²SCAN relaxation, 2 runs (4 atoms, 4 steps): 6 s (8×8×8 k-mesh) and 8 s (14×14×14 k-mesh) on 4 vCPUs (AMD EPYC).", "Our DFT code, r²SCAN single point with band energies (4 atoms, 9×9×9 k-mesh, bands at 108 k-points): 5 s on 4 vCPUs (AMD EPYC).", "Our DFT code, r²SCAN single point with density of states (4 atoms, 2,000 k-points): 8 s on 4 vCPUs (AMD EPYC).", "Our DFT code, r²SCAN+SOC single point with density of states (4 atoms, 2,000 k-points): 13 s on 16 vCPUs (AMD EPYC).", "Together these used 7.5 vCPU-minutes."]}}